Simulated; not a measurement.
{"property": "capture of carriers at a defect's level", "host": "zinc-blende GaAs", "formula": "GaAs", "space_group": "F-43m", "defect": "Ga on a site of As next to Si on a site of As", "symbol": "Ga_As–Si_As", "level": "(-2/-3)", "series": ["Capture at the levels of Ga_As–Si_As in zinc-blende GaAs", "Capture at the (-2/-3) level of Ga_As in zinc-blende GaAs, alone and with a neighbouring defect", "Capture at the (-2/-3) level of Si_As in zinc-blende GaAs, alone and with a neighbouring defect"], "method": "Every value is calculated by DFT, and not measured, in our plane-wave PAW DFT code. Each is under its method's name: the screened hybrid HSE06; DD-r²SCAN, which is r²SCAN with a share of 1/ε∞ = 0.086 of unscreened exact exchange; the middle-range hybrid HISS; or plain r²SCAN, whose gap is too narrow. The cell has 216 sites, on r²SCAN's lattice, with one mean-value k-point and smooth cutoffs centred on 300 eV (HSE06 and HISS) and 360 eV (DD-r²SCAN and r²SCAN). The defect's runs and the band edges take large frozen cores for As. Each charge's start came from a search of many sites, shapes and spins in r²SCAN and HSE06, on an earlier build. HSE06 relaxed those starts. To find two states that a downhill path joins, one charge's structure is then given the other charge and relaxed. Each method relaxed both states at those spins, and followed each along the line through the minima, with closed shells kept unpolarised. Lower electronic states were searched for at both minima's structures, and not at the other points. The points take a looser SCF tolerance than the default, which moved a test's energy by under 0.2 meV. Where the carrier leaves its orbital on the defect, the difference of the two curves is extended as a straight line. Levels have Kumagai and Oba's correction (Phys. Rev. B 89, 195205), and count from that method's own band edges. The ions beyond the cell are added, as a second vibration that a point charge displaces, to the relaxation energies, Huang–Rhys factors, light, barriers and cross-sections. Cross-sections follow Alkauskas, Yan and Van de Walle (Phys. Rev. B 90, 075202), on each method's anharmonic curves. All take HSE06's electron–phonon coupling with the bands within 26 meV of the edge, uncorrected for the cell's charge, and a point charge's Sommerfeld factor at HSE06's harmonic mean mass. That analysis is by our own code. There is no spin–orbit coupling, dispersion term, vibrational entropy or narrowing of the gap by vibrations.", "lab_check": {"result": "This kind missed most of the marks that were set before it was compared with measurements. Only its levels passed. The figures are HSE06's, mostly for Si, Ge and GaN, and no gate oxide or silicon nitride was checked.", "levels": "Passed in HSE06 and DD-r²SCAN, and missed in the other two. 55 of 57 were found, and missed by 0.13 eV on average (10% of the gap), and by up to 0.67. DD-r²SCAN's missed by 0.13, HISS's by 0.18 and r²SCAN's by 0.28. Differences within a host missed by 0.14 eV, which is 90% of their mean size, though those over 0.2 eV had the right sign in 93% of pairs. The only three in oxides (Ga₂O₃ and ZnO) were all about 0.4 eV too shallow (34 to 71% of their depth). HSE06's gaps of GaN and AlN are 8% too narrow, and the other hybrids' 5 to 16% too wide. Oxides' gaps may be further off.", "relaxation_energies": "Missed. 20 were too large by 0.17 eV on average (53% of the measured mean), as an offset and not a factor, and the other hybrids' were larger still. In GaN about 0.07 eV of that comes from how the measured ones are defined. Changes within a host were good to 28%, and those over 0.1 eV had the right sign in 96% of pairs. Ten phonon energies were 37% too low, largely as they leave out the ions beyond the cell.", "light": "Missed. All 16 energies were too low, by 0.45 eV on average (17%; DD-r²SCAN's missed by 12% and HISS's by 11%) and by up to 1.3 in ZnO, though changes over 0.2 eV within a host all had the right sign. Ten widths in GaN were within 11% on average, but their order was unreliable.", "cross_sections": "Missed badly. 30 of 44 got a value. The 16 that release under three times their relaxation energy were off by a median factor of 10, and by up to 10⁵. The other 14 were off by a median factor of about 6,000, and by up to 10¹⁰ or more, nearly all too low, as were all 7 at attractive centres.", "barriers": "Missed. The cross-sections' own had a value for only 11, which missed by 0.02 eV on average, or as much as their size. Of the 16 classical barriers on the curves, 8 were under 0.1 eV, and the rest were 0.12 to 2.3 eV. So a high barrier or a small cross-section here doesn't show that the real capture is slow."}, "known_error": "A random sample, of 69 levels of 25 defects, was repeated in HSE06 in a cell about twice as large, at one k-point. In gaps over 2 eV the levels moved by 0.3% of the gap on average, the relaxation energies by 1.5% of their mean and the barriers by 5% of theirs. In narrower gaps those were 1.3%, 7% and 27%, the last mostly in a few cases. Cross-sections typically moved under twofold, but at worst by over 10⁵ (in Ge). By the later, fuller set of those repeats, about one in nine distances between the minima, and one in seven Huang–Rhys factors, moved by 10% or more. Searching 26 crossings in all coordinates changed their barriers by about 20% of their mean, and lowered 5 by over 0.1 eV. In a small cell, VASP's HSE06 repeated 172 sums of the two relaxation energies to 0.3% of their mean in the wider gaps, and to 0.5% in the narrower. In one more it ended in another electronic state, and was 55% higher. A barrier that rests on an extended curve is rough. Searching 61 defects again, with three times the random moves, found a lower state at 7 of their 183 stable charges (4%).", "definitions": "Q is the mass-weighted distance along the straight line from the higher charge's minimum (x = 0) to the lower's (x = 1). A charge's relaxation energy is its energy at the other's structure above its own minimum. Its phonon energy is from the cell's curvature along Q about that minimum, and its Huang–Rhys factor counts the phonons in its relaxation. A barrier on the curves is the least classical energy at which the two states meet, with the carrier at its band's edge. Tunnelling or a crossing off the line can make a real activation energy far lower, and a repulsive centre's field adds to it. Marcus's is (released − λ)²/4λ, for the mean relaxation energy λ, where the two are within twofold. A capture is inverted if it releases more than the final charge's relaxation energy. Light's energies are vertical ones, between the level and that band's edge. They're given where they lie in the gap and both charges keep the carrier on the defect, and don't show that it glows. A width is at half height, for a Gaussian. It takes one vibration along the line for all those in the cell, and so is narrower than they would give wherever soft and stiff ones both take part. A cross-section is for direct capture by many phonons alone, into one final structure, and is the coefficient over √(3kT/m), with the density-of-states mass. It leaves out capture through excited or hydrogen-like states, other vibrations, Auger capture and light, so a real one can be far larger. The carrier is taken to be in its band, though many oxides trap holes by themselves. A host's atom between the sites, with an empty site beside it, has sometimes just swung aside by about 1 Å, with its bonds whole. A small v is a vacancy.", "notes_with_values_in_HSE06_unless_they_name_another_method": ["Some of these results are doubtful; see the notes after them."], "band_gap_eV": {"HSE06": 1.35, "DD-r²SCAN": 1.35, "HISS": 1.72, "r²SCAN": 0.96}, "level_above_valence_band_eV": {"HSE06": 1.18, "DD-r²SCAN": 1.17, "HISS": 1.35, "r²SCAN": 0.97}, "distance_between_the_minima_u½Å": {"HSE06": 2.7, "DD-r²SCAN": 2.54, "HISS": 2.55, "r²SCAN": 2.46}, "longest_move_of_an_atom_Å": {"HSE06": 0.12, "DD-r²SCAN": 0.11, "HISS": 0.12, "r²SCAN": 0.11}, "part_of_each_relaxation_energy_from_ions_beyond_the_cell_eV": 0.01, "states": [{"charge": -2, "net_spin_μB": 1, "structure_in_HSE06": "One Si lies on a 4-fold site of As, with 4 Ga at 2.38 to 2.40 Å. One Ga lies on a 4-fold site of As, with 4 Ga at 2.39 to 2.55 Å. Those two atoms are 3.96 Å apart.", "relaxation_energy_eV": {"HSE06": 0.22, "DD-r²SCAN": 0.21, "HISS": 0.26, "r²SCAN": 0.18}, "phonon_energy_meV": {"HSE06": 15, "DD-r²SCAN": 16, "HISS": 17, "r²SCAN": 15}, "Huang_Rhys_factor": {"HSE06": 14.0, "DD-r²SCAN": 13.0, "HISS": 15.0, "r²SCAN": 11.0}}, {"charge": -3, "net_spin_μB": 0, "structure_in_HSE06": "One Si lies on a 4-fold site of As, with 4 Ga at 2.35 to 2.38 Å. One Ga lies on a 4-fold site of As, with 4 Ga at 2.36 to 2.38 Å. Those two atoms are 3.99 Å apart.", "relaxation_energy_eV": {"HSE06": 0.25, "DD-r²SCAN": 0.24, "HISS": 0.3, "r²SCAN": 0.21}, "phonon_energy_meV": {"HSE06": 17, "DD-r²SCAN": 18, "HISS": 20, "r²SCAN": 17}, "Huang_Rhys_factor": {"HSE06": 14.0, "DD-r²SCAN": 13.0, "HISS": 14.0, "r²SCAN": 12.0}}], "electron_capture": {"reaction": "Ga_As–Si_As(-2) + e⁻ → Ga_As–Si_As(-3)", "centre": "repulsive", "energy_released_eV": {"HSE06": 0.17, "DD-r²SCAN": 0.18, "HISS": 0.37, "r²SCAN": -0.01}, "barrier_on_the_curves_eV": {"HSE06": 0.01, "DD-r²SCAN": 0.0, "HISS": 0.0, "r²SCAN": 0.05}, "Marcus's_barrier_eV": {"HSE06": 0.0, "DD-r²SCAN": 0.0, "HISS": 0.01, "r²SCAN": 0.05}, "emitted_light_eV": {"HISS": 0.07}, "absorbed_light_that_frees_the_carrier_eV": {"HSE06": 0.4, "DD-r²SCAN": 0.39, "HISS": 0.63, "r²SCAN": 0.17}, "direct_multiphonon_cross_section_at_300_K_cm²": {"HSE06": 4e-18, "DD-r²SCAN": 4.2e-18, "HISS": 6.1e-18, "r²SCAN": 2e-19}, "its_range_among_the_hybrids_in_decades": 0.2, "in_HSE06": {"coupling_eV_per_u½Å": 0.0021, "coupling_taken_at": "Ga_As–Si_As(-3)", "Sommerfeld_factor_at_300_K": 0.064, "coefficient_at_300_K_cm³_per_s": 1.9e-10, "cross_section_cm²": {"150 K": 2.3e-18, "450 K": 4.6e-18}, "its_activation_energy_near_300_K_eV": 0.01}}, "hole_capture": {"reaction": "Ga_As–Si_As(-3) + h⁺ → Ga_As–Si_As(-2)", "centre": "attractive", "energy_released_eV": {"HSE06": 1.18, "DD-r²SCAN": 1.17, "HISS": 1.35, "r²SCAN": 0.97}, "barrier_rests_on_an_extended_curve_in": "HSE06, DD-r²SCAN, HISS and r²SCAN", "barrier_on_the_curves_eV": {"HSE06": 1.42, "DD-r²SCAN": 1.59, "HISS": 1.81, "r²SCAN": 1.2}, "Marcus's_barrier_eV": {"HSE06": 0.93, "DD-r²SCAN": 1.0, "HISS": 1.01, "r²SCAN": 0.78}, "emitted_light_eV": {"HSE06": 0.95, "DD-r²SCAN": 0.96, "HISS": 1.09, "r²SCAN": 0.79}, "its_width_at_0_K_eV": {"HSE06": 0.14, "DD-r²SCAN": 0.13, "HISS": 0.16, "r²SCAN": 0.12}, "absorbed_light_that_frees_the_carrier_eV": {"HISS": 1.65}, "doubts_on_the_cross_section": "In HSE06 the capture releases over three times its relaxation energy, where one vibration gives far too little, and other routes usually take over. An attractive centre often captures much faster through its hydrogen-like states.", "direct_multiphonon_cross_section_at_300_K_cm²": {"HSE06": "under 1e-24", "DD-r²SCAN": "under 1e-24", "HISS": "under 1e-24", "r²SCAN": "under 1e-24"}, "in_HSE06": {"coupling_eV_per_u½Å": 0.019, "coupling_taken_at": "Ga_As–Si_As(-2)", "Sommerfeld_factor_at_300_K": 13.0}}, "agreement_between_methods": {"the_level_lies": {"in the gap's upper half": "HSE06, DD-r²SCAN and HISS", "outside the gap": "r²SCAN"}, "the_lower_barrier_on_the_curves_is": {"the electron's": "HSE06, DD-r²SCAN, HISS and r²SCAN"}, "the_electron's_capture_is": {"not inverted": "HSE06, DD-r²SCAN and r²SCAN", "inverted": "HISS"}, "the_hole's_capture_is": {"inverted": "HSE06, DD-r²SCAN, HISS and r²SCAN"}, "range_of_λ_among_the_hybrids_as_percent_of_its_mean": 23}, "atoms_in_HSE06": {"orbital_that_takes_the_carrier": "By Löwdin's projections at x = 0.5 and one k-point, which can make like atoms differ, it has 22% on Ga1 (mostly p), 21% on Ga6 (mostly p), 8% on Si1 (mostly p) and 5% on Ga8 (mostly p), and 9% on the half of the atoms that is furthest from the defect.", "bonds_and_near_distances_that_change_most_Å_from_-2_to_-3": ["Ga6–Ga1 2.546 → 2.374", "Ga8–Ga1 2.408 → 2.363", "Ga7–Si1 2.397 → 2.355", "Ga8–As1 2.513 → 2.481", "Ga6–As2 2.460 → 2.491", "Ga6–As3 2.460 → 2.489"], "columns": "atom | place at x = 0, in Å from the defect's middle | move to x = 1, in Å | moments at x = 0 and 1, in μB | Bader charges likewise", "nearest_atoms": ["Si1 | -0.01 -1.40 -1.40 | -0.07 -0.04 -0.04 | 0.09 0.00 | -0.27 -0.27", "Ga1 | 0.01 1.40 1.40 | -0.10 -0.01 -0.02 | 0.22 0.00 | -0.03 -0.04", "Ga2 | 1.36 -0.04 -2.79 | -0.03 -0.03 0.02 | 0.00 0.00 | 0.64 0.62", "Ga3 | 1.36 -2.79 -0.03 | -0.03 0.02 -0.03 | 0.00 0.00 | 0.64 0.62", "Ga4 | 1.36 2.75 -0.04 | -0.02 -0.01 0.08 | 0.02 0.00 | 0.53 0.51", "Ga5 | 1.35 -0.03 2.76 | -0.03 0.07 -0.02 | 0.01 0.00 | 0.53 0.52", "Ga6 | -1.48 -0.06 -0.06 | 0.10 0.03 0.04 | 0.21 0.00 | 0.44 0.39", "Ga7 | -1.41 -2.78 -2.77 | 0.01 -0.05 -0.04 | 0.04 0.00 | 0.63 0.60", "Ga8 | -1.50 2.72 2.74 | 0.10 0.04 0.04 | 0.06 0.00 | 0.54 0.51", "As1 | -0.07 4.19 4.20 | 0.01 0.06 0.06 | 0.05 0.00 | -0.81 -0.82", "As2 | -2.89 1.41 -1.43 | 0.02 -0.04 0.00 | 0.02 0.00 | -0.82 -0.81", "As3 | -2.89 -1.43 1.42 | 0.01 -0.01 -0.04 | 0.03 0.00 | -0.82 -0.81"]}, "curves_in_HSE06": {"columns": "x | Q in u½Å | the cell's energy in eV above its own minimum, of Ga_As–Si_As(-2) | of Ga_As–Si_As(-3). Brackets mark a point that the curve leaves out, as one charge's electrons are changing their state there or before it, and a dash one that wasn't obtained.", "points": ["-3.81 | -10.29 | 2.502 | –", "-2.71 | -7.33 | 1.378 | (2.533)", "-1.74 | -4.70 | 0.589 | 1.562", "-0.82 | -2.23 | 0.136 | 0.744", "0.00 | 0.00 | 0.000 | 0.238", "0.25 | 0.68 | 0.013 | 0.136", "0.50 | 1.35 | 0.052 | 0.062", "0.75 | 2.03 | 0.117 | 0.016", "1.00 | 2.70 | 0.208 | 0.000", "1.75 | 4.73 | (0.568) | 0.153", "2.47 | 6.67 | – | 0.621", "3.16 | 8.54 | – | 1.421", "3.86 | 10.42 | – | 2.621"]}, "host_crystal": {"primitive_cell_Å": ["2.8340 -2.8341 0.0000", "-2.8340 0.0000 -2.8340", "2.8340 2.8341 0.0000"], "supercell_matrix": [[3, 6, 3], [3, 0, 3], [3, 0, -3]], "nearest_image_Å": 17, "means_over_directions_in_r²SCAN": {"optical_permittivity": 11.67, "static_permittivity": 13.6, "mean_longitudinal_optical_phonon_meV": 36}, "masses_of_one_band_and_valley_in_HSE06": {"electron": {"density_of_states": 0.061, "harmonic_mean": 0.061}, "hole": {"density_of_states": 0.58, "harmonic_mean": 0.13}}}, "notes_on_the_results": {"notes_with_values_in_HSE06_unless_they_name_another_method": ["In the search for starts this pair at -2 and -3 lay above its separated parts at every Fermi level, so there it isn't bound, and would last only while they can't move.", "In r²SCAN the level lies outside the gap, so one of the two charges would give up its carrier to a band.", "In this host bonds that should be equal can come out slightly unequal. "]}, "run_times": ["HSE06 relaxation and search for lower electronic states in our DFT code, 3 runs (216 atoms): 23 to 37 s each on one H100.", "HSE06 in our DFT code: both charges' relaxations, the points of both curves, and the searches for lower electronic states (216 atoms): 234 s on one H100.", "HSE06 relaxation of the perfect supercell, and band edges in the primitive cell, in our DFT code (216 atoms): 13 s on one H200.", "HSE06 electron–phonon couplings with the band edges in our DFT code (216 atoms): 171 s on one H100.", "DD-r²SCAN in our DFT code: both charges' relaxations, the points of both curves, and the searches for lower electronic states (216 atoms): 337 s on one H100.", "DD-r²SCAN relaxation of the perfect supercell, and band edges in the primitive cell, in our DFT code (216 atoms): 17 s on one H100.", "HISS in our DFT code: both charges' relaxations, the points of both curves, and the searches for lower electronic states (216 atoms): 317 s on one H100.", "HISS relaxation of the perfect supercell, and band edges in the primitive cell, in our DFT code (216 atoms): 24 s on one H100.", "r²SCAN in our DFT code: both charges' relaxations, the points of both curves, and the searches for lower electronic states (216 atoms): 1,891 s on 32 vCPUs (AMD EPYC 9755).", "r²SCAN relaxation of the perfect supercell, and band edges in the primitive cell, in our DFT code (216 atoms): 34 s on 32 vCPUs (AMD EPYC)."]}